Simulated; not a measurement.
{"material": "amorphous Si₇₇Y₁₈B₅ oxide", "nominal_atomic_percent": {"B": 1.73, "O": 65.34, "Si": 26.69, "Y": 6.24}, "how_its_cells_were_made": "The learned potential PET-MAD-S 1.6 cooled 6 melts of about 100 atoms (starting temperature 4400 to 4500 K) at 120 K/ps, with its pressure corrected to DFT's, to 45% of their starting temperature, and then to 300 K in a few ps. VASP, in r²SCAN+rVV10 without spin, then relaxed each glass's atoms and volume at 0 K. Springs kept the hot anions from pairing. So fast a quench leaves more disorder than a real glass has, and the composition may really crystallise or unmix.", "cell": "Number 1 of 6. One cell's values scatter about the glass's.", "atoms_in_the_cell": {"B": 2, "O": 66, "Si": 27, "Y": 6}, "structure": {"method": "A learned potential's quench, last relaxed in r²SCAN+rVV10 by our DFT code.", "cubic_cell_side_angstrom": 11.255, "positions_angstrom": {"B": [[4.44, 9.26, 1.0], [10.65, 1.69, 2.54]], "O": [[1.56, 10.17, 8.56], [8.72, 5.98, 5.64], [1.54, 8.52, 2.68], [10.56, 10.1, 2.87], [0.82, 7.04, 7.59], [1.59, 5.83, 2.64], [2.2, 1.17, 0.01], [4.21, 10.36, 1.78], [7.39, 1.73, 4.08], [1.62, 11.03, 2.09], [7.65, 8.05, 2.23], [7.24, 3.8, 9.67], [2.42, 5.16, 8.88], [8.67, 8.23, 4.53], [2.88, 11.11, 6.55], [9.21, 5.0, 1.17], [10.81, 8.72, 9.25], [0.32, 5.61, 0.34], [3.81, 9.78, 4.43], [2.59, 8.46, 6.31], [9.31, 3.64, 4.75], [3.37, 7.06, 3.93], [5.08, 5.22, 9.26], [3.0, 5.01, 0.62], [1.3, 10.24, 4.65], [4.47, 0.91, 3.66], [3.64, 3.04, 9.87], [4.0, 11.06, 8.94], [10.98, 1.27, 1.19], [10.88, 4.51, 6.61], [6.05, 11.09, 10.55], [10.4, 0.01, 8.57], [8.1, 7.94, 9.01], [4.74, 5.17, 2.63], [7.04, 6.31, 10.73], [10.32, 6.89, 2.45], [0.2, 1.59, 3.57], [6.09, 9.77, 3.44], [4.04, 2.9, 1.98], [4.03, 3.78, 7.32], [8.23, 1.64, 8.39], [2.04, 1.47, 8.58], [4.89, 5.12, 5.17], [5.63, 4.32, 0.38], [9.44, 2.39, 2.46], [0.91, 7.14, 4.86], [5.73, 9.15, 8.68], [9.83, 8.07, 6.91], [7.96, 10.35, 7.9], [9.44, 7.38, 0.0], [8.33, 3.96, 7.25], [1.09, 3.5, 1.75], [10.1, 6.18, 8.91], [0.38, 10.54, 10.89], [9.79, 3.43, 9.48], [3.21, 3.3, 4.81], [4.21, 9.26, 10.91], [7.31, 8.97, 11.14], [4.99, 8.14, 1.61], [7.35, 4.11, 3.19], [7.2, 8.1, 6.67], [8.64, 11.17, 10.37], [2.56, 5.67, 6.17], [0.94, 3.18, 10.24], [5.99, 7.08, 3.84], [7.67, 11.02, 1.52]], "Si": [[4.67, 6.14, 3.91], [1.52, 4.97, 1.29], [8.37, 2.92, 3.64], [0.99, 0.33, 0.68], [5.01, 10.13, 9.77], [8.79, 0.18, 8.78], [7.43, 10.59, 0.03], [6.29, 4.94, 10.3], [6.15, 8.27, 2.72], [4.65, 10.62, 3.34], [1.78, 7.15, 3.49], [4.31, 4.33, 1.29], [2.64, 0.03, 8.14], [3.77, 4.35, 8.86], [7.99, 7.61, 10.59], [8.4, 3.23, 8.69], [3.56, 4.43, 5.92], [0.14, 10.2, 9.32], [0.85, 9.94, 3.11], [2.22, 2.25, 10.01], [10.61, 7.5, 8.21], [9.38, 4.5, 6.13], [1.74, 7.07, 6.27], [10.16, 6.31, 0.97], [2.63, 9.88, 5.52], [8.61, 7.61, 5.98], [7.21, 8.91, 8.08]], "Y": [[8.51, 10.01, 3.2], [2.28, 2.11, 3.18], [10.36, 3.32, 0.33], [8.45, 6.2, 3.26], [0.35, 4.7, 8.62], [5.48, 2.89, 3.77]]}}, "density": {"method": "The volume that VASP's r²SCAN+rVV10 gave after the learned potential's quench.", "known_error": "It was 4% from the measured density (root mean square) in 45 oxide glasses and dense films.", "g_per_cm3": 2.76}, "thermal_conductivity": {"method": "Calculated by the harmonic theory of Allen and Feldman, in r²SCAN+rVV10 without spin, by our plane-wave PAW DFT code. That relaxed the cell's atoms again at its volume, to 0.003 eV/Å, and found its force constants by perturbation theory, at 500 eV and Γ. They were interpolated to 4×4×4 wavevectors, with the long-ranged forces of the Born charges. A mode's diffusivity sums its couplings to the others by the heat flux, and we gave that sum's delta function a Gaussian's standard deviation of 1.4 meV, which is four spacings of the lower half of the modes. The modes have Bose–Einstein statistics, and the structure is frozen at every temperature. Anharmonicity, the long free paths of sound waves, any electrons' heat and a film's interfaces are left out.", "known_error": "It usually reads low, and it failed its check on films. For about 55 bulk oxide glasses at room temperature, it gave a median 0.8 of the measured value, and 0.65 to 1.1 for eight in ten. About a quarter of those were measured as diffusivities, which we multiplied by our own heat capacities. For 19 oxide and nitride films the median was 0.8 too, but that range was 0.5 to 1.6, and it predicted the changes between one laboratory's films no better than assuming none. In–Zn and In–Ga–Zn oxides read 0.45 to 0.75, and no oxide of Hf or Zr could be checked. Other temperatures are nearly unchecked, and the cold values can be much lower still, as Si₃N₄'s was at 100 K.", "at_300_k_w_per_m_k": 0.79, "along_x_y_and_z_at_300_k_w_per_m_k": [0.788, 0.765, 0.817], "by_temperature_w_per_m_k": {"100 K": 0.399, "150 K": 0.549, "200 K": 0.655, "250 K": 0.732, "300 K": 0.79, "400 K": 0.871, "500 K": 0.923, "600 K": 0.956}}, "dielectric_response": {"method": "Perturbation theory in r²SCAN+rVV10 by our DFT code, on a shifted 2×2×2 mesh, with the ions' part from the harmonic modes at Γ. One soft mode can dominate that part in a cell.", "known_error": "These weren't themselves checked against measurements. In 356 oxide cells both constants were a median 2% above those of a method in VASP, whose static constant erred by about 25% against measured oxides. That one was 1.6 to 1.8 times too high for five of nine films with much La or Zr, and only 0.4 to 0.6 of the four highest measured constants, those of Nb₂O₅, SrTa₂O₆, LaLuO₃ and a bismuth borate.", "electronic_dielectric_constant": 2.43, "static_dielectric_constant": 5.91, "mean_born_charges_e": {"B": 2.13, "O": -1.7, "Si": 3.22, "Y": 3.48}}, "run_times": ["r²SCAN+rVV10 relaxation, perturbation theory with a field and Allen–Feldman sums in our DFT code (101 atoms): 519 s on 16 vCPUs (AMD EPYC)."]}